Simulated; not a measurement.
{"formula": "CaMgSi", "space_group": "Pnma", "property": "relaxed structure and ground state", "method": {"name": "optB88-vdW", "program": "VASP 6.6.1", "in_general": "The crystal is relaxed with density functional theory in VASP, a plane-wave PAW code, using optB88-vdW, a nonlocal van der Waals functional, with spin. DFT starts from a learned potential's guess (PET-MAD or PET-OMat) where that lies near the starting structure, and from the starting structure too where the guess goes far. A few collinear magnetic orders are tried wherever a moment survives, and the relaxation keeps the starting symmetry unless such an order lowers it. All this is at 0 K, for perfectly ordered crystals, without zero-point energy, spin–orbit coupling or a Hubbard U. VASP gives the energies, forces and stresses, and our own optimiser moves the atoms and the cell, with the stress corrected for the finite cutoff."}, "structure": {"cell": {"a": 7.434, "b": 4.41, "c": 8.271}, "sites": [["Ca", "4c", 0.0197, 0.25, 0.1802], ["Mg", "4c", 0.1442, 0.25, 0.5634], ["Si", "4c", 0.2692, 0.25, 0.8846]], "relaxed_in": "optB88-vdW", "starting_structure": "a measured one from the Crystallography Open Database", "before_relaxation": {"space_group": "Pnma", "cell": {"a": 7.475, "b": 4.427, "c": 8.315}, "sites": [["Ca", "4c", 0.0194, 0.25, 0.1808], ["Mg", "4c", 0.1442, 0.25, 0.5638], ["Si", "4c", 0.2707, 0.25, 0.8856]]}}, "values": {"volume_Å3_per_atom": 22.6, "density_g_per_cm3": 2.26, "formation_energy_eV_per_atom": -0.515, "band_gap_eV": 0.0, "magnetic_order": "none"}, "measured": ["Measured at an unlisted temperature: a = 7.475 Å, b = 4.427 Å and c = 8.315 Å (Whalen et al., Chemistry of Materials, 2010; COD 4000954). The relaxed volume is 1.4% smaller. In the measured cell, the relaxed fractional coordinates put every atom within 0.02 Å of its measured place."], "notes_on_the_results": {"notes": ["Relaxed CaMgSi: space group Pnma, 12 atoms in the primitive cell, 22.60 Å³ per atom, 2.26 g/cm³", "Neighbours: Ca has 5 Si (1 at 3.07, 2 at 3.12 and 2 at 3.19 Å), 6 Mg at 3.29 to 3.47 Å and 2 Ca at 3.72 Å. Mg has 4 Si (2 at 2.73, 1 at 2.81 and 1 at 2.82 Å), 2 Mg at 3.25 Å and 6 Ca at 3.29 to 3.47 Å. Si has 4 Mg (2 at 2.73, 1 at 2.81 and 1 at 2.82 Å) and 5 Ca (1 at 3.07, 2 at 3.12 and 2 at 3.19 Å).", "Formation energy: −0.515 eV per atom, from fcc Ca (space group Fm-3m), hcp Mg (space group P6_3/mmc) and Si (space group Fd-3m).", "Magnetism: no moments survive from a start with parallel spins.", "Band gap (optB88-vdW): none, or under 0.05 eV, as the valence and conduction bands touch or nearly do. The density of states at the Fermi level, averaged over about 0.1 eV, is 0.03 per eV per atom."]}, "run_times": {"this_calculation": ["VASP, optB88-vdW single point, 2 runs (12 atoms): 54 s (24 k-points, spin-polarised, light settings) and 2.1 min (168 k-points) on 16 vCPUs.", "The learned potential PET-OMat, finite-difference Hessian to precondition DFT's relaxation (12 atoms): 13 s on 4 vCPUs (AMD EPYC).", "VASP, optB88-vdW relaxation (12 atoms, 72 k-points, 4 steps): 4.4 min on 16 vCPUs (AMD EPYC).", "VASP, optB88-vdW single point with band energies (12 atoms, 168 k-points, bands at 400 k-points): 10 min on 16 vCPUs (AMD EPYC).", "Together these used 4.7 vCPU-hours."]}}